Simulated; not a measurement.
{"formula": "Mg8Au3Sn2", "space_group": "Cmmm", "property": "electric field gradients and quadrupole couplings", "method": {"name": "r²SCAN", "program": "dft", "known_error": "These runs use's own PAW data, which differ from the ground state's."}, "notes": ["The gradients are for atoms at rest. Vzz is the tensor's principal value of largest size. A coupling is the size of eQVzz/h, for the isotope's tabulated quadrupole moment Q (Stone, IAEA, INDC(NDS)-0833, 2021). A site's number counts its element's sites in the structure's order.", "Spin–orbit coupling is left out, which can move the gradients at and beside Au and Sn. In our tests it moved some heavy elements' by next to nothing, and Bi's in Bi₂Se₃ by over half."], "caution": "Some of these results are doubtful; see the notes after them.", "structure": {"cell": {"a": 9.21, "b": 13.65, "c": 4.606}, "sites": [["Mg", "4i", 0, 0.1131, 0], ["Mg", "4i", 0, 0.3758, 0], ["Mg", "8q", 0.2485, 0.3808, 0.5], ["Au", "2c", 0.5, 0, 0.5], ["Au", "4g", 0.2535, 0, 0], ["Sn", "4j", 0, 0.2422, 0.5]], "relaxed_in": "r²SCAN", "starting_structure": "a calculated one from the Alexandria database"}, "values": {"sites": {"Mg1": {"Vzz_1e21_V_per_m2": -0.66, "asymmetry": 0.13, "isotope": "25Mg", "quadrupole_coupling_size_MHz": 3.15, "highest_NQR_line_MHz": 0.943}, "Mg2": {"Vzz_1e21_V_per_m2": 0.7, "asymmetry": 0.92, "isotope": "25Mg", "quadrupole_coupling_size_MHz": 3.37, "highest_NQR_line_MHz": 0.902}, "Mg3": {"Vzz_1e21_V_per_m2": -0.99, "asymmetry": 0.88, "isotope": "25Mg", "quadrupole_coupling_size_MHz": 4.77, "highest_NQR_line_MHz": 1.28}, "Au1": {"Vzz_1e21_V_per_m2": 13.3, "asymmetry": 0.03, "Vzz_axis": "along b", "isotope": "197Au", "quadrupole_coupling_size_MHz": 176, "highest_NQR_line_MHz": 88.1}, "Au2": {"Vzz_1e21_V_per_m2": -8.37, "asymmetry": 0.37, "Vzz_axis": "along b", "isotope": "197Au", "quadrupole_coupling_size_MHz": 111, "highest_NQR_line_MHz": 56.6}, "Sn": {"Vzz_1e21_V_per_m2": 9.78, "asymmetry": 0.06}}}, "ground_state": {"method": "r²SCAN", "program": "dft", "energy_above_hull_meV_per_atom": 61, "magnetic_order": "none"}, "notes_on_the_results": {"notes": ["At Au2, a coarser mesh of k-points changes the gradient by 15%.", "By Löwdin's projections in the DFT code, Au1's d orbitals hold 9.82 electrons, and dxy + dx²−y² − (dxz + dyz)/2 − dz² is −0.01, with z along the axis of Vzz; Au2's d orbitals hold 9.84 electrons, and dxy + dx²−y² − (dxz + dyz)/2 − dz² is 0.00, with z along the axis of Vzz. These counts move charge from anions to cations, so they compare only between sites with like neighbours, and to about 0.03 electron. A positive imbalance makes Vzz more positive, but uneven p orbitals, which aren't counted, often outweigh it.", "The gradient at Au1 and Au2 is less sure than the known error says. Those of linear gold(I) were 11 to 38% too small, and those of square-planar gold(III) up to 1.9 mm/s off, most of all where the measured one is near zero.", "At Mg1, Mg2, Mg3 and Sn, a coarser mesh of k-points may change the gradient by up to a quarter, or by 0.04 × 10²¹ V/m² where it is small.", "Where the asymmetry is near 1, Vzz's sign and axis say little."]}, "run_times": {"this_property": ["r²SCAN single point with electric field gradients (13 atoms, 672 k-points): 1.8 min on 4 vCPUs (Intel Xeon).", "r²SCAN single point with electric field gradients on a coarser k-mesh as a check (13 atoms, 324 k-points): 62 s on 4 vCPUs (Intel Xeon).", "r²SCAN single point (13 atoms, 324 k-points): 15 s on 16 vCPUs (AMD EPYC).", "Together these used 15 vCPU-minutes."]}}